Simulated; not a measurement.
{"formula": "Na2NiGaF7", "space_group": "Imma", "property": "orbital make-up of the electronic states", "method": {"name": "r²SCAN+U (U = 2.4 eV on Ni), with Löwdin's projections of the states", "program": "our DFT code", "known_error": "In our tests on eleven compounds of Cr to Ni, VASP's U, which acts on other orbitals than our DFT code's, gave the d states 1 to 9 points more of the valence edge, in one made the lowest empty state another band's, and moved the d states' centre up by up to 0.4 eV and the anion's p down by up to 0.6 in the five where those were compared, while another choice of orbitals often changes a share by 10 to 60% of itself."}, "notes": ["Our DFT code projects the states on free atoms' orbitals, made orthogonal by Löwdin's method, and our own script averages over energy, so counts and shares are approximate.", "A shell's centre is the mean energy of the middle 80% of its filled states, over all its element's atoms, and its marks are the means around their 10% and 90% points. Its count includes its share of the bonds, so a formally empty shell has one too.", "What a shell has below the lowest energy that is counted, as in the 2s bands of N, O and F, is left out, so its count can be short.", "Energies are from the valence-band top, and states are counted down to −12 eV, or −17 for Ga 4s. A shell may have gaps between its marks, so its centre is a mean and needn't be a level. Weight in a distant band can pull a mark far out, and the centre too.", "The U lowers the filled states of the shell that it acts on and raises the empty ones, so these figures depend on its size.", "The shares of the highest filled and the lowest empty state are means over any states that are degenerate with them. Those within 0.3 eV can differ, since a flatter band nearby can outweigh that state.", "The rest of the states lies in shells that aren't named, such as most elements' outer s, or in no orbital, as between the atoms. At the lowest empty state it is so large that the named shells are a poor description. Most metals' empty p shells aren't projected on, so their neighbours' counts and shares take in part of that weight.", "The remaining notes are on the crystal's structure and ground state.", "In our tests on five chlorides and bromides, the gap in r²SCAN with a U was up to 1.5 eV too narrow. We have tested no fluoride, whose gap may be several eV too narrow.", "r²SCAN+U can choose the wrong magnetic order, or give one to a crystal that really has none."], "structure": {"cell": {"a": 7.131, "b": 10.194, "c": 7.409}, "sites": [["Na", "4a", 0, 0, 0], ["Na", "4c", 0.25, 0.25, 0.25], ["Ni", "4d", 0.25, 0.25, 0.75], ["Ga", "4b", 0, 0, 0.5], ["F", "4e", 0, 0.25, 0.8609], ["F", "8h", 0, 0.0881, 0.2721], ["F", "16j", 0.196, 0.115, 0.563]], "relaxed_in": "r²SCAN+U (U = 2.4 eV on Ni)", "starting_structure": "a calculated one from the Materials Project"}, "values": {"filled_shells": {"Ni 3d": {"electrons_per_atom": 8.1, "centre_eV": -1.61, "lower_mark_eV": -4.8, "upper_mark_eV": -0.3}, "Ga 4s": {"electrons_per_atom": 0.4, "centre_eV": -6.73, "lower_mark_eV": -7.0, "upper_mark_eV": -4.9}, "Ga 4p": {"electrons_per_atom": 0.5, "centre_eV": -4.63, "lower_mark_eV": -5.7, "upper_mark_eV": -3.0}, "F 2p": {"electrons_per_atom": 5.7, "centre_eV": -3.2, "lower_mark_eV": -5.2, "upper_mark_eV": -1.9}}, "shares_within_0.3_eV_of_the_valence_band_top_percent": {"Ni 3d": 68, "F 2p": 31, "the rest": 1}, "shares_within_0.3_eV_of_the_conduction_band_bottom_percent": {"Ni 3d": 75, "F 2p": 7, "Ga 4s": 5, "the rest": 13}, "shares_of_the_highest_filled_state_percent": {"Ni 3d": 59, "F 2p": 39, "the rest": 1}, "shares_of_the_lowest_empty_state_percent": {"Ga 4s": 15, "F 2p": 3, "Ni 3d": 2, "the rest": 80}}, "ground_state": {"method": "r²SCAN+U", "program": "our DFT code", "energy_above_hull_meV_per_atom": 3, "magnetic_order": "antiferromagnetic"}, "run_times": {"this_property": ["Our DFT code, r²SCAN+U single point with density of states (22 atoms, 5×5×5 k-mesh, 10×10×10 k-mesh for the density of states, spin-polarised): 1.9 min on 16 vCPUs (AMD EPYC)."]}}